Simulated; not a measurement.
{"formula": "Ca2MgAg3Al4", "space_group": "P-4m2", "property": "optical response and colour of a metal", "method": {"name": "r²SCAN", "program": "dft", "known_error": "In our tests on 21 metals, its reflectance near 633 nm missed the measured one by 4 percentage points in the median, but by 19 to 28 in copper, TiN and AuAl₂, and in an earlier test by 38 in VN."}, "notes": ["The spectrum is that of independent particles, without local fields or spin–orbit coupling. The free electrons' damping isn't calculated, but taken as 0.1 eV. The transitions between bands are smeared by 0.1 eV, and their lifetimes, which would smooth peaks and dips, are left out.", "A reflectance is a flat surface's at normal incidence, and the colour is that of its mirror reflection in daylight. They and ε are means over polarisations. The film is free-standing and has that mean ε, and the sunlight is AM1.5G. The sphere is far smaller than the wavelength, and a value for a range is a mean over photon energy. The dip is the lowest clear local minimum from 390 to 750 nm, and its place is only rough.", "r²SCAN puts the filled d bands of Ag too high, so any transitions from them begin too low, in a true metal by some tenths of an eV.", "The lowest plasmon is taken as the first energy at which ε₁ rises through zero with an ε₂ under 2, or under 5 if that zero is sharp. The strongest peak of energy loss can lie far higher. Over 8 eV ε₁ often grazes zero, so the plasmon can be many eV wide, and another zero could have counted. Its energy hasn't been tested against measurement."], "values": {"unscreened_plasma_energy_of_free_electrons_eV": 6.17, "least_unscreened_plasma_energy_over_polarisations_eV": 5.55, "polarisation_of_plasmon_and_onset": "across c", "lowest_plasmon_eV": 11.97, "interband_onset_eV": null, "reflectance_percent": {"450 nm": 51, "550 nm": 59, "633 nm": 71, "650 nm": 72}, "permittivity_at_633_nm": {"ε1": -10, "ε2": 8.9}, "dip_in_reflectance": {"wavelength_nm": 480, "reflectance_percent": 46}, "interband_ε2": {"0.5 eV": 72, "0.75 eV": 29, "1 eV": 16, "1.25 eV": 14, "1.5 eV": 12, "2 eV": 8.1, "3 eV": 8.6, "5 eV": 3.6}, "plasmonic_quality_−ε1/ε2_at_633_nm": 1.1, "colour_CIELAB": {"L*": 82, "a*": 8, "b*": 10, "C*": 13}, "sunlight_absorbed_by_an_opaque_piece_percent": 28, "daylight_through_a_10_nm_film_percent": 44, "width_of_hyperbolic_range_eV": 0.0, "absorption_of_a_small_sphere_in_water_um2_per_um3": {"400 to 700 nm": 27, "700 to 1350 nm": 3.8}, "mean_interband_ε2_from_800_to_2500_nm": 24}, "structure": {"cell": {"a": 4.226, "c": 11.856}, "sites": [["Ca", "2g", 0, 0.5, 0.2613], ["Mg", "1a", 0, 0, 0], ["Ag", "1b", 0.5, 0.5, 0], ["Ag", "2g", 0, 0.5, 0.6338], ["Al", "1c", 0.5, 0.5, 0.5], ["Al", "1d", 0, 0, 0.5], ["Al", "2g", 0, 0.5, 0.8496]], "relaxed_in": "r²SCAN", "starting_structure": "a calculated one from the Alexandria database"}, "ground_state": {"method": "r²SCAN", "program": "dft", "energy_above_hull_meV_per_atom": 93, "magnetic_order": "none"}, "notes_on_the_results": {"notes": ["The free electrons' plasma energy is 6.17 eV (6.4 across c and 5.6 along c). The plasmon is given for light polarised across c, where the crystal conducts best. With the transitions between bands, the lowest plasmon lies at 11.97 eV, where that polarisation's ε₁ rises through zero and ε₂, with the free electrons' part, is 0.68.", "Up to 8 eV, the mean ε₂ of the transitions between bands has a local peak of 9.9 at 3.4 eV. For light polarised across c, the ε₂ of the transitions between bands is already over 1 at 0.3 eV, the lowest energy that is looked at, so no onset is given. A clear window, in which it stays under 1 just above the plasmon, is looked for only where the plasmon lies under 5 eV.", "At 633 nm, depending on the polarisation, it reflects 68% across c and 77% along c, a contrast of 9 points.", "Between 0.5 and 5 eV, a small sphere of it in water absorbs with its most prominent peak at 2.28 eV, where its cross-section for each volume is 33 μm² per μm³ and ε is −2.5 + 4.9i for the polarisation that absorbs most. By 5 eV that cross-section has risen further, to 146. The sphere's plasmon needs ε₁ near −3.5 and a small ε₂.", "From 2.93 eV to 3.28 eV, ε₁ is negative for one polarisation and positive for another, and that is the widest of several such stretches. But to count as hyperbolic it has to be larger in size than ε₂ in both, and no such range is 0.05 eV wide. Within that stretch it comes nearest at 3.08 eV, where ε is −4.0 + 8.3i across c and 0.75 + 10i along c."]}, "run_times": {"this_property": ["r²SCAN single point with independent-particle optics (10 atoms, 300 k-points, 75-point k-mesh for the optics, 124 bands, k·p interpolation between the k-points): 43 s on 4 vCPUs (AMD EPYC)."]}}